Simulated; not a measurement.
{"formula": "CaSi2B2O8", "space_group": "Pnma", "property": "electronic permittivity and Born charges", "method": {"name": "HSE06 perturbation theory, with the ions held, on the structure from r²SCAN", "program": "dft", "known_error": "In our tests of HSE06 on 19 crystals without moments, the electronic permittivity was typically 2% from the measured one, and at worst 35% too low."}, "notes": ["The indices and the reflectance, at normal incidence, hold well below the gap and above the vibrations, and the polarisability is by Clausius and Mossotti's relation. A single permittivity is a mean over directions, and the single index and the reflectance follow from the mean electronic permittivity. The principal indices are listed lowest first, and the birefringence is their spread.", "Tensors have x along a and y in the plane of a and b, and a Born tensor is that of the atom at its site's listed position, with a row for each direction of the field. An element's sites are numbered in the structure's order.", "The structure's stability wasn't tested in HSE06.", "The remaining notes are on the crystal's structure and ground state.", "The gap in r²SCAN is typically 20 to 30% too narrow, by our tests."], "values": {"electronic_permittivity": 2.64, "refractive_index": 1.62, "principal_refractive_indices": [1.621, 1.625, 1.627], "birefringence": 0.005, "reflectance_below_the_gap": 0.057, "electronic_polarisability_Å3_per_formula_unit": 11.5, "electronic_permittivity_tensor": [[2.63, 0, 0], [0, 2.64, 0], [0, 0, 2.65]], "born_charges_e": [{"site": "Ca", "mean": 2.49, "tensor": [[2.36, 0, -0.16], [0, 2.59, 0], [-0.11, 0, 2.52]]}, {"site": "Si", "mean": 3.25, "tensor": [[3.19, 0.26, 0.14], [-0.04, 3.23, -0.2], [-0.07, 0.08, 3.33]]}, {"site": "B", "mean": 2.54, "tensor": [[2.58, 0.01, 0], [0.18, 2.53, 0.11], [-0.2, -0.05, 2.5]]}, {"site": "O1", "mean": -1.77, "tensor": [[-1.62, 0, -0.02], [0, -2.6, 0], [0.04, 0, -1.08]]}, {"site": "O2", "mean": -1.71, "tensor": [[-1.21, 0, 0.05], [0, -2.78, 0], [0.01, 0, -1.15]]}, {"site": "O3", "mean": -1.75, "tensor": [[-2.18, -0.47, -0.5], [-0.45, -1.42, 0.04], [-0.39, 0.06, -1.64]]}, {"site": "O4", "mean": -1.77, "tensor": [[-1.72, 0.39, -0.49], [0.37, -1.58, 0.22], [-0.48, 0.15, -2.02]]}, {"site": "O5", "mean": -1.77, "tensor": [[-1.64, 0.14, 0.49], [0.12, -1.36, 0.17], [0.61, 0.18, -2.31]]}]}, "measured": ["Measured: refractive index 1.633 (danburite, at 589 nm).", "Measured: size of the birefringence 0.006 (danburite, single crystal, at 589 nm).", "Measured: size of the birefringence 0.006 (danburite, single crystal, at 589 nm, approximate, yellow natural gem)."], "structure": {"cell": {"a": 8.038, "b": 7.734, "c": 8.773}, "sites": [["Ca", "4c", 0.1146, 0.25, 0.0769], ["Si", "8d", 0.0531, 0.0556, 0.6925], ["B", "8d", 0.2418, 0.0794, 0.4195], ["O", "4c", 0.3168, 0.25, 0.4288], ["O", "4c", 0.4859, 0.25, 0.8366], ["O", "8d", 0.1009, 0.0786, 0.3142], ["O", "8d", 0.126, 0.0423, 0.865], ["O", "8d", 0.1935, 0.0035, 0.5681]], "relaxed_in": "r²SCAN", "starting_structure": "a measured one from the Crystallography Open Database"}, "ground_state": {"method": "r²SCAN", "program": "dft", "energy_above_hull_meV_per_atom": 0, "magnetic_order": "none"}, "run_times": {"this_property": ["HSE06 single point (52 atoms, 4 k-points): 17 s on 16 vCPUs (AMD EPYC).", "HSE06 DFPT permittivity and Born charges with their ground state (52 atoms, 4 k-points, further k-points of its own for the field's response): 1.7 min on 16 vCPUs (AMD EPYC).", "Together these used 31 vCPU-minutes."]}}